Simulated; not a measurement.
{"formula": "Pd2VTe3", "space_group": "P2_1/m", "property": "Bader charges", "method": {"name": "r²SCAN+rVV10, with Bader's analysis of the density", "program": "our DFT code", "known_error": "In our tests on over 100 crystals, our DFT code's and VASP's mean charges of an element differed by 0.01 e in the median, and by about 0.3 e at most, in perchlorates, where our DFT code's match a calculation with all the electrons."}, "notes": ["Sites are numbered by element in the order of the structure's list, and are given only where an element's atoms differ by 0.05 e or more.", "A Bader charge is not an oxidation state: in a salt it's usually smaller, and in an alloy it also counts how the atoms share the space.", "Our own script averages the atoms' charges, and gives any maximum of the density on a bond between two like atoms of a non-metal or metalloid to those atoms.", "Electrons between the atoms, as in an electride, count as an atom's unless the density has a maximum there.", "The values leave out spin–orbit coupling.", "The remaining notes are on the crystal's structure and ground state.", "r²SCAN+rVV10 can give a metal moments that are too large, or that the real one lacks, and can choose the wrong order."], "values": {"mean_charges_e": {"Pd": -0.33, "V": 1.18, "Te": -0.18}, "charges_of_unlike_sites_e": {"Pd1": -0.37, "Pd2": -0.28, "Te1": -0.05, "Te2": -0.18, "Te3": -0.29}, "mean_basin_volumes_Å3": {"Pd": 18.7, "V": 11.2, "Te": 31.3}}, "structure": {"cell": {"a": 7.551, "b": 3.777, "c": 10.268, "beta": 103.64}, "sites": [["Pd", "2e", 0.0648, 0.25, 0.4287], ["Pd", "2e", 0.6059, 0.25, 0.0866], ["V", "2e", 0.2077, 0.25, 0.7054], ["Te", "2e", 0.5636, 0.25, 0.8136], ["Te", "2e", 0.6986, 0.25, 0.4718], ["Te", "2e", 0.9618, 0.25, 0.1672]], "relaxed_in": "r²SCAN+rVV10", "starting_structure": "a calculated one from the Alexandria database"}, "ground_state": {"method": "r²SCAN+rVV10", "program": "our DFT code", "energy_above_hull_meV_per_atom": 115, "magnetic_order": "antiferromagnetic"}, "run_times": {"this_property": ["Our DFT code, r²SCAN+rVV10 single point with Bader charges (24 atoms, 160 k-points, spin-polarised): 3.4 min on 16 vCPUs (Intel Xeon)."]}}